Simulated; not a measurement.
{"formula": "Sc2MoO6", "space_group": "P4_2/mnm", "property": "lattice thermal conductivity", "of": {"temperature_K": 300}, "method": {"name": "the phonons' Boltzmann equation with three-phonon, four-phonon and isotope scattering, and wave-like tunnelling between branches, on forces from r²SCAN", "program": "The DFT code, phono3py 4.13 and FourPhonon 1.3, with our own scripts for the force constants", "known_error": "In our test of r²SCAN near 300 K on 7 crystals with such strongly damped phonons, it was typically a factor of 1.4 from the measured value, and mostly too low. Our tests had no runs at half the displacements."}, "notes": ["The crystal is taken as perfectly ordered, and any mixing of its elements on one kind of site, as in a solid solution, would usually lower the conductivity, and greatly if their masses differ widely.", "The conductivity is a mean over directions, for the perfect lattice as it is at 0 K, whether or not that survives to this temperature.", "The force constants were fitted to the forces in 66 randomly displaced supercells, with Born charges found by perturbation theory with r²SCAN.", "The strongest bonds set the cubic forces' share, which says little of a loosely held atom.", "The carriers' medians are weighted by the heat that each mode carries, and that of the free path needn't be the product of the other two. These medians follow whichever modes still carry the heat, so more scattering can raise them.", "Branches are counted from the lowest at each wavevector.", "The phonons' mesh has 405 wavevectors, and a listed mode's share of the heat is that of all its equivalent wavevectors together. The modes nearest Γ also stand for the longer waves that the mesh misses, so their shares, and those of the lowest frequencies, depend on the mesh.", "Tunnelling between branches is in the conductivity, and is left out of the shares of the heat and of the medians.", "The grains' walls are taken to scatter every phonon. The values by axis within one grain have the bulk crystal's tunnelling.", "Wavevectors q are in the reciprocal axes of the conventional cell.", "The remaining notes are on the crystal's structure and ground state.", "The gap in r²SCAN is typically 20 to 30% too narrow, by our tests."], "caution": "Some of these results are doubtful; see the notes after them.", "structure": {"cell": {"a": 4.752, "c": 9.309}, "sites": [["Sc", "4e", 0, 0, 0.3333], ["Mo", "2a", 0, 0, 0], ["O", "4f", 0.2875, 0.2875, 0], ["O", "8j", 0.3101, 0.3101, 0.3472]], "relaxed_in": "r²SCAN", "starting_structure": "a calculated one from the Alexandria database"}, "values": {"conductivity_W_per_m_K": 5.1, "conductivity_by_axis_W_per_m_K": {"a": 5.0, "b": 5.0, "c": 5.3}, "isotopically_pure_conductivity_W_per_m_K": 5.1, "conductivity_in_100_nm_grains_W_per_m_K": 4.2, "conductivity_by_axis_within_one_100_nm_grain_W_per_m_K": {"a": 4.3, "b": 4.3, "c": 4.0}, "frequency_below_which_heat_is_carried_in_100_nm_grains_cm-1": {"50%": 112, "90%": 257}, "percent_of_heat_by_the_lowest_three_branches_in_100_nm_grains": 43, "lattice_thermal_diffusivity_mm2_per_s": 1.9, "isochoric_heat_capacity_MJ_per_m3_K": 2.68, "heat_carriers": {"median_free_path_nm": 7.5, "median_speed_km_per_s": 4.1, "median_lifetime_ps": 1.6, "percent_of_heat_capacity_that_carries_half_the_heat": 2.0}, "frequency_below_which_heat_is_carried_cm-1": {"50%": 89, "90%": 242}, "percent_of_heat_by_frequency_cm-1": {"0 to 50": 26, "50 to 100": 30, "100 to 150": 19, "150 to 200": 10, "200 to 250": 6, "250 to 300": 4, "over 300": 5}, "percent_of_heat_by_branch": {"1": 23, "2": 17, "3": 12, "4": 6, "5": 9, "6": 5, "7 to 54": 28}, "modes_that_carry_the_most_heat": [{"branch": 1, "at": "q = (1/9, 0, 0)", "equivalent_wavevectors": 4, "frequency_cm-1": 34, "speed_km_per_s": 4.2, "lifetime_ps": 39, "percent_of_heat": 6.0}, {"branch": 1, "at": "q = (0, 0, 1/5)", "equivalent_wavevectors": 2, "frequency_cm-1": 31, "speed_km_per_s": 4.1, "lifetime_ps": 65, "percent_of_heat": 4.4}, {"branch": 2, "at": "q = (0, 0, 1/5)", "equivalent_wavevectors": 2, "frequency_cm-1": 31, "speed_km_per_s": 4.1, "lifetime_ps": 65, "percent_of_heat": 4.4}, {"branch": 1, "at": "q = (1/9, 0, 1/5)", "equivalent_wavevectors": 8, "frequency_cm-1": 46, "speed_km_per_s": 4.1, "lifetime_ps": 13, "percent_of_heat": 3.2}, {"branch": 2, "at": "q = (1/9, 0, 1/5)", "equivalent_wavevectors": 8, "frequency_cm-1": 57, "speed_km_per_s": 5.4, "lifetime_ps": 6.4, "percent_of_heat": 2.8}, {"branch": 3, "at": "q = (1/9, 1/9, 0)", "equivalent_wavevectors": 4, "frequency_cm-1": 46, "speed_km_per_s": 3.8, "lifetime_ps": 22, "percent_of_heat": 2.4}, {"branch": 5, "at": "q = (1/9, 0, 1/5)", "equivalent_wavevectors": 8, "frequency_cm-1": 89, "speed_km_per_s": 8.4, "lifetime_ps": 2.0, "percent_of_heat": 2.2}, {"branch": 2, "at": "q = (1/9, 0, 0)", "equivalent_wavevectors": 4, "frequency_cm-1": 49, "speed_km_per_s": 6.2, "lifetime_ps": 6.0, "percent_of_heat": 2.1}], "heat_capacity_weighted_anharmonic_linewidth_percent_of_frequency": 5.9, "cubic_forces_at_classical_thermal_displacements_percent_of_harmonic": 15, "four_phonon_percent_of_heat_carrying_phonons_scattering": 14, "tunnelling_percent_of_conductivity": 18}, "ground_state": {"method": "r²SCAN", "program": "dft", "energy_above_hull_meV_per_atom": 50, "magnetic_order": "none"}, "notes_on_the_results": {"notes": ["Each supercell was also run at half its displacements. The harmonic constants were fitted to the combination of both sets of forces in which the quartic ones cancel.", "The value along c is rough, since in the relaxation-time approximation it changes by 25% between a coarser mesh of phonons and this one.", "The conductivity would be 21% higher without four-phonon scattering, and 5% lower in the relaxation-time approximation.", "Our own correction for the longest sound waves, which phono3py's mesh samples poorly, gives 10% of the conductivity.", "Tunnelling isn't calculated again for the mean values without four-phonon scattering, with one isotope of each element and in grains, but is held at 0.90 W/(m K).", "By the fitted force constants, the lowest optical mode at Γ is 41 cm⁻¹, moving the atoms mostly perpendicular to c, with 56% of its kinetic energy on Mo and 43% on Sc; and the lowest mode of the waves that double the cell, at M, is 27 cm⁻¹, moving the atoms mostly perpendicular to c, with 51% of its kinetic energy on Mo and 45% on Sc. Under 40 cm⁻¹ the fit can be off by tens of cm⁻¹, and can hide a weak instability.", "At 300 K its phonons are strongly damped. Heat then also shifts their frequencies, which is left out, and can change the value by a third or more.", "A separate calculation of its harmonic spectrum, by frozen waves, found no imaginary mode at its own wavevectors."]}, "run_times": {"this_property": ["Drawing of randomly displaced supercells: 2 s on 4 vCPUs (AMD EPYC).", "r²SCAN single point, 62 runs: from 7 s (54 atoms, 2×2×2 k-mesh) to 34 s (90 atoms, 8 k-points) on 16 vCPUs (AMD EPYC), summing to 17 min.", "r²SCAN single point, 74 runs: from 16 s (54 atoms, 2×2×2 k-mesh) to 2.6 min (90 atoms, 2×2×2 k-mesh) on 4 vCPUs, summing to 93 min.", "r²SCAN DFPT permittivity and Born charges with their ground state (18 atoms, 64 k-points, further k-points of its own for the field's response): 14 s on 16 vCPUs (AMD EPYC).", "phono3py and FourPhonon, phonon Boltzmann transport with three-phonon scattering and randomly sampled four-phonon processes, after a fit of force constants to given forces (18 atoms, 405 three-phonon q-points): 3.4 min on 16 vCPUs (Intel Xeon).", "Together these used 12 vCPU-hours."]}}